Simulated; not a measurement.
{"formula": "CaRh3GeSi", "space_group": "P-6m2", "property": "plasma frequency and Fermi velocity", "method": {"name": "r²SCAN", "program": "The DFT code and BoltzTraP2 26.3.1", "known_error": "In our tests on 28 metals, its plasma frequencies missed the measured ones by 13% in the median and were mostly too high, most of all in the magnets Fe and FeSn, at 1.7 and 2.6 times the measured."}, "notes": ["BoltzTraP2 interpolated the bands from 390 irreducible k-points. The sums over the Fermi surface are at 300 K, without spin–orbit coupling. The plasma frequency is Drude's, unscreened. All electrons are taken to have one mean free path λ, which isn't calculated. Correlations that make electrons heavier are left out."], "values": {"plasma_frequency_eV": 5.0, "rms_fermi_velocity_1e5_m_per_s": 6.92, "resistivity_times_mean_free_path_1e-16_ohm_m2": 14.5, "lowest_plasma_frequency_eV": 2.98, "highest_plasma_frequency_eV": 7.56, "resistivity_times_mean_free_path_along_best_axis_1e-16_ohm_m2": 6.87, "resistivity_times_mean_free_path_along_worst_axis_1e-16_ohm_m2": 32.8}, "structure": {"cell": {"a": 5.633, "c": 3.621}, "sites": [["Ca", "1a", 0, 0, 0], ["Rh", "3k", 0.5034, 0.4966, 0.5], ["Ge", "1c", "1/3", "2/3", 0], ["Si", "1e", "2/3", "1/3", 0]], "relaxed_in": "r²SCAN", "starting_structure": "a calculated one from the Open Quantum Materials Database"}, "ground_state": {"method": "r²SCAN", "program": "dft", "energy_above_hull_meV_per_atom": 27, "magnetic_order": "none"}, "notes_on_the_results": {"notes": ["The plasma frequency is 2.98 eV in the ab plane and 7.56 along c, with a root mean square of 5.00. On their own k-mesh, these sums have 0.33 states per eV and atom at the Fermi level.", "The resistivity times λ is 32.8 × 10⁻¹⁶ Ω m² in the ab plane and 6.87 along c, with a harmonic mean of 14.5."]}, "run_times": {"this_property": ["r²SCAN single point with band energies, 4 runs (6 atoms, 539 k-points): from 13 s (bands at 70 k-points) to 36 s (bands at 320 k-points) on 4 vCPUs (AMD EPYC), summing to 96 s.", "r²SCAN single point with band energies (6 atoms, 539 k-points, bands at 390 k-points): 11 s on 16 vCPUs (AMD EPYC).", "BoltzTraP2, band interpolation and Boltzmann transport, 3 runs (6 atoms): from 6 s (3 bands, 70 irreducible k-points) to 9 s (4 bands, 390 irreducible k-points) on 4 vCPUs (AMD EPYC), summing to 22 s.", "Together these used 11 vCPU-minutes."]}}